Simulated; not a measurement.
{"formula": "VCoGa2", "space_group": "P4/mmm", "property": "magnetic ground state among collinear orders", "method": {"name": "r²SCAN", "program": "dft", "known_error": "On metals of V to Ni other than oxides and halides in our tests, it told rightly whether a magnet has a net moment or is an antiferromagnet in 82 of 96, made strong magnets' net moments 14% too large on average, and gave moments to 13 of 22 that have no magnetic order. Its competing phases and elements may have used any of our builds. Put on one zero, their energies agreed within 0.13 meV per atom in nine of ten, but about one magnetic run in fifty ended in another state."}, "notes": ["The moments are spins alone, and a site's is that within a sphere whose radius is about 0.4 of its atom's shortest bond.", "r²SCAN puts the magnetic metals Cr, Fe and Co too low in energy beside many of their compounds, so one that has been made can seem unstable, most of all where that element is among its competing phases.", "Plain r²SCAN's moments in the antiferromagnetic metals that we tested were about right where the measured ones are large, but 1 to 2 μB too high where those are about 2 μB or less. Plain r²SCAN also gives moments, small or large, to many metals that have no magnetic order."], "caution": "Some of these results are doubtful; see the notes after them.", "values": {"magnetic_order": "antiferromagnetic", "kind_of_order_is_decided_in_this_method": true, "net_moment_μB_per_formula_unit": 0.0, "site_moments_μB": {"V": [0.51, -0.51], "Co": [0.78, -0.78]}, "list_of_orders": [{"order": "spins opposed in none of the Co–Co pairs at 2.79 Å and all at 6.56 Å (no moment on V)", "energy_meV_per_magnetic_atom": -5.8}, {"order": "spins opposed in half of the V–V pairs at 2.79 Å, half of the Co–Co pairs at 2.79 Å and half at 6.56 Å (0.5 μB on only half of the V)", "energy_meV_per_magnetic_atom": -5.5}, {"order": "the ground state's order (spins opposed in half of the V–V pairs at 2.79 Å, half of the Co–Co pairs at 2.79 Å and none at 6.56 Å)", "energy_meV_per_magnetic_atom": -5.4}, {"order": "parallel spins (no moment on V)", "energy_meV_per_magnetic_atom": 0}]}, "structure": {"cell": {"a": 2.784, "c": 6.588}, "sites": [["V", "1a", 0, 0, 0], ["Co", "1b", 0, 0, 0.5], ["Ga", "2h", 0.5, 0.5, 0.2766]], "relaxed_in": "r²SCAN", "starting_structure": "a calculated one from the Alexandria database"}, "ground_state": {"method": "r²SCAN", "program": "dft", "energy_above_hull_meV_per_atom": 113}, "notes_on_the_results": {"notes": ["By their coarse meshes of k-points, the list's energies can be several meV off.", "Spins are opposed in half of the Co–Co pairs at 2.78 Å and in half of the V–V pairs at 2.78 Å. The spins form alternating (102) layers, 2.1 Å apart.", "This is the lowest state found from ten collinear starts. The list's distances and energies, per V or Co atom, are from rougher runs with fewer k-points, on the structure relaxed from parallel spins. With the two compared states relaxed and with the full k-points, this state lies 8.3 meV per V or Co atom below parallel spins. The order that is lowest in the list has no final run to set against this one, so the pattern of the opposed spins is in doubt. The list leaves out further states, from −5.1 up.", "In its magnetic order, a distortion strains the crystal by up to 0.7%, which is averaged out in the structure that is given."]}}